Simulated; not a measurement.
{"fragment": "CH2CC", "formula": "C3H2", "face": "NiAl(110)", "about": "Part of a network of reactions for the thermal atomic layer deposition of NiAl on itself. The slab was cut from the crystal at rev-vdW-DF2's lattice (a = 2.881 Å), and is 6.2 Å thick, with its lowest 50% of atoms held and Al and Ni outermost. In rev-vdW-DF2 it had the lowest surface energy of 8 endings of 5 low-index faces that aren't polar, each in its smallest cell, at chemical potentials midway between those of the film's equilibria with its two neighbouring solids. In rev-vdW-DF2's tests of this slab with Cl, CO and an adatom, a finer k-mesh than the energies' moved an energy of adsorption by up to 0.02 eV (1.2%), a wider cell (where the site was the same) by 0.01 eV (1.1%), and more held layers by 0.04 eV (2.9%), where the percentages are of those energies' mean size.", "method": "Plane-wave PAW DFT. rev-vdW-DF2 made the structures and vibrations, from starts that learned potentials proposed, and r²SCAN+rVV10, optB88-vdW and RPBE are single points on those structures. optB88-vdW is close kin to rev-vdW-DF2, so their agreement shows little, and RPBE has no dispersion, so it binds large fragments too weakly. A star marks what is adsorbed. Each fragment is alone in its cell on a clean face, where a film that grows is crowded and rough. Energies are electronic, with no zero-point energy unless they say so. The slab is Al32Ni32, with its lowest 32 atoms held, in a cell of 0.94 nm² by 22.5 Å, with a dipole correction. Its k-mesh is 2×2 shifted for structures and 3×3 for energies, which are extrapolated from a Gaussian smearing of 0.2 eV. Each energy had a search for lower electronic states. rev-vdW-DF2's also tested for a magnet, and the other methods have spin only where it found one. Free molecules and solids were relaxed in rev-vdW-DF2 too, in cells and meshes of their own, and each method has one cutoff for them and the slab. Atoms count as bonded within 1.22 times the sum of their covalent radii plus 0.1 Å, and hollows of different stacking aren't told apart. Wavenumbers are with the slab held still, so by the reduced mass the stretch of a bond to one of its atoms is too low, by up to about half where that atom is much the lighter.", "search": "The learned potential PET-MAD relaxed 112 starts, which were made by docking it at random sites. It then tried 64 changes to the lowest. Another learned potential relaxed 144 more starts. DFT relaxed 5 of the proposed structures.", "known_errors": ["Against 9 binding energies of H, O and small molecules on Ru, Rh and Ir, derived from measurements, the mean absolute error was 0.33 eV (29% of the mean size) in rev-vdW-DF2, 0.49 (43%) in r²SCAN+rVV10, 0.33 (29%) in optB88-vdW and 0.29 (25%) in RPBE. In rev-vdW-DF2, all of them were too strong. RPBE's error is mostly that of NH₃ and two alkanes, which it binds too weakly or not at all. In rev-vdW-DF2, 7 differences between them of over 0.2 eV (0.61 on average) were 25% off, and 100% had the right sign. So rev-vdW-DF2 missed our pass mark (0.2 eV and 25%, with differences under 50% off and 85% right in sign). Trends between faces are barely tested. No measured case had a halogen, a precursor or a large ligand, or was on Mo or a compound.", "A random 75 early fragments were searched again, about three times as hard and from another seed. In rev-vdW-DF2 that found a state over 0.1 eV lower (3% of a mean formation energy) in 6 of them, by at most 0.8 eV. The larger ones among them had had about 50 to 65 starts on PET-MAD, where later ones have 112."], "first_starts_that_became_something_else_on_PET-MAD": {"cyclo[CCCH2]*": 1}, "formation_energy_eV": {"reaction": "3 CH4(g) → CH2CC* + 5 H2(g)", "rev-vdW-DF2": 4.37, "r²SCAN+rVV10": 4.67, "optB88-vdW": 4.35, "RPBE": 5.36, "range": "1.01 eV, 22% of their mean size (0.32 eV without RPBE)", "signs": "agree"}, "in_rev-vdW-DF2": {"bonded": "C to 1 Al and 2 Ni; C to 1 Al and 1 Ni; C to 1 Al", "bonds_to_the_slab_Å": {"C1–Ni(s)": [1.94, 2.03], "C1–Al(s)": [1.97], "C2–Ni(s)": [1.97], "C2–Al(s)": [2.21], "C3–Al(s)": [2.28]}, "own_bonds_Å": {"C1–C2": 1.35, "C2–C3": 1.39, "C3–H4": 1.09, "C3–H5": 1.1}, "bader_charge_e": -1.52, "bader_charges_e": {"C1": -0.92, "C2": -0.44, "C3": -0.26, "H4": 0.05, "H5": 0.06}, "work_function_eV": {"clean": 4.89, "with_it": 4.61}, "d_band_centre_of_the_bonded_atoms_when_clean_eV": -1.53, "largest_move_of_a_slab_atom_Å": 0.29, "wavenumbers_cm-1": "169 194 270 321 394 451 487 673 790 1008 1076 1411 1561 3004 3102", "poses_and_their_eV_above_it_on_the_structures_mesh": [["C to 1 Al and 2 Ni; C to 1 Al and 1 Ni; C to 1 Al", 0.0], ["C to 1 Al and 2 Ni; C to 1 Al and 1 Ni; C to 1 Al", 0.09], ["C to 2 Al and 2 Ni; C to 1 Al and 1 Ni; C to 1 Ni", 0.13]], "structure_Å": "C1 0.00 0.00 0.90; C2 1.20 0.05 1.52; C3 2.06 -0.74 2.27; H4 3.08 -0.42 2.47; H5 1.64 -1.50 2.93; Al(s) -1.41 1.07 0.05; Ni(s) 1.29 1.25 -0.04; Ni(s) -0.63 -1.53 -0.10; Al(s) 2.06 -1.41 0.09"}, "run_times": ["a search for a fragment's poses with the learned potential PET-MAD (69 atoms): 415 s on 16 vCPUs (Intel Xeon).", "relaxations with a learned potential, and not DFT (69 atoms): 20 s on one shared H100.", "rev-vdW-DF2 relaxation of a slab, 6 runs (64 to 69 atoms): 23 to 83 s each on 16 vCPUs (AMD EPYC).", "rev-vdW-DF2 single point on a slab, with a search for lower electronic states, 3 runs (64 to 69 atoms): 11 to 148 s each on 16 vCPUs (AMD EPYC).", "r²SCAN+rVV10 single point on a slab, with a search for lower electronic states, 2 runs (64 to 69 atoms): 69 to 71 s each on 16 vCPUs (AMD EPYC).", "optB88-vdW single point on a slab, with a search for lower electronic states, 2 runs (64 to 69 atoms): 18 to 32 s each on 16 vCPUs (AMD EPYC).", "RPBE single point on a slab, with a search for lower electronic states, 2 runs (64 to 69 atoms): 17 to 25 s each on 16 vCPUs (AMD EPYC).", "rev-vdW-DF2 force constants of an adsorbate by finite differences in the DFT code (69 atoms): 254 s on 16 vCPUs (AMD EPYC)."]}